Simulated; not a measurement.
{"subject": "GaSb with Pb on 3.12% of the Ga sites (5.5×10²⁰ cm⁻³)", "series": ["Dopants on 3.12% of the Ga sites of GaSb (5.5×10²⁰ cm⁻³)", "Pb on Ga in GaSb"], "host": {"name": "GaSb", "space_group": "F-43m", "conventional_vectors_ang": {"a": [0.0, 0.0, -6.105], "b": [0.0, 6.105, 0.0], "c": [6.105, 0.0, 0.0]}, "about": "Its lattice was relaxed beforehand in our DFT code, with r²SCAN+rVV10.", "conduction_edge_at": "Γ", "valence_edge_at": "Γ"}, "cell": {"about": "One neutral dopant in a periodic cell with the undoped lattice, so the dopants form an ordered array, all of them substitutional, with no pairs, clusters or compensating defects. It doesn't show whether so much can be dissolved, or how much of it would be active in a real sample. In particular, one neutral dopant can't form a negative DX centre by taking another's electron.", "formula": "Ga31Sb32Pb", "nearest_dopants_apart_ang": 12.2, "vectors_ang": [[12.209, 0.0, 0.0], [0.0, 12.209, 0.0], [0.0, 0.0, 12.209]]}, "structure": {"method": "r²SCAN in VASP 6.6.1 (our patched build), on a k-mesh of 3×3×3, through Γ, with our own optimiser. PBEsol first relaxed 6 starts with no symmetry in a cell of 64 atoms: the dopant on its site, with its neighbours moved out or in, with a bond broken in either of two ways, and shaken. r²SCAN then relaxed the lowest few there, each with the symmetry that it nearly had, and the best once more with no symmetry and a bond stretched. A form with less symmetry is taken only if it's lower by about 0.03 eV. In r²SCAN, a dopant whose valence differs from the replaced atom's began with a moment, and unless one is given lost it, or was lower without it. A hybrid's own relaxation, which wasn't run, might trap a carrier that this leaves free. On a k-mesh of 5×5×5, through Γ, the best form's forces were large, so it was relaxed again there.", "site": "Ga site, beside 4 Sb", "point_group": "-43m", "keeps_the_site's_symmetry": true, "dopant's_move_ang": 0.0, "bonds_ang": ["Sb 2.893", "Sb 2.893", "Sb 2.893", "Sb 2.893"], "the_replaced_atom's_bonds_ang": ["Sb 2.643", "Sb 2.643", "Sb 2.643", "Sb 2.643"], "atoms_near_the_dopant_ang": ["Pb 0.000 0.000 0.000", "Sb 1.671 -1.671 -1.671", "Sb 1.671 1.671 1.671", "Sb -1.671 -1.671 1.671", "Sb -1.671 1.671 -1.671"]}, "lattice_strain": {"method": "r²SCAN in VASP 6.6.1 (our patched build): the doped cell's stress, less the undoped cell's and corrected for the plane waves' cutoff and the forces left on its atoms, over the host's stiffness. This is the strain that would free the cell, to first order, averaged over the dopant's orientations. It includes the free carriers' own effect. The bands below are at the undoped lattice, and the gap's further change is the undoped host's under this strain, in r²SCAN.", "known_error": "Against measured lattices, for 17 dopants in Si, Ge, diamond, GaAs, GaSb and two oxides, the median error in the strain over the dopants' density was 0.25 Å³, or 9%, with every sign right, which passed our check. In those oxides, Nb's in SrTiO₃ was 1% too large, and Sn's in In₂O₃ 37% too small. It has no layered host. ", "mean_linear_strain_percent": 0.427, "linear_strain_over_the_dopants'_density_ang3": 7.78, "gap's_further_change_eV": -0.098}, "bands": {"method": "Each method is a self-consistent run in VASP 6.6.1 (our patched build) on the structure above, with a Gaussian smearing of 0.08 eV and no spin–orbit coupling. Our own script unfolds its orbitals by projecting them on the host's Bloch states. A doped cell's band edge is where most of the weight of the host's edge state has gone, so the dopant's own states may lie in the gap beyond it. Where the dopant splits degenerate states, an edge or valley is the mean of those that fold onto one k-point of the cell. Changes are from the same cell with no dopant, and an edge's own shift is against the mean potential at the cores of the host's atoms beyond the dopant's neighbours. A share on an atom is that of the weight within all the atoms' spheres. Carriers count as free where over half of their orbital (or 35%, if that gives a whole number of them) lies on the host's few states nearest the edge, or nearly all on its nearest dozen, and the edge itself holds some. Two filled orbitals that share one such state evenly count as one. The plane waves reach 430 eV, with the PAW files Ga_d_GW, Pb_d_GW and Sb_GW.", "known_error": "Which of a dopant's carriers are bound, and its own levels, weren't checked against measurements, and one dopant in a cell can't be a mixture of charge states. Mo on 6.25% of In₂O₃'s In sites has no free electrons here in HSE06, though measured Mo-doped films have 2 to 5×10²⁰ cm⁻³. In our tests on F in ZnO and Al in Si, a cutoff of 620 eV with finer grids moved the meta-GGAs' change of gap, Fermi level and mass by at most 1%. For Al in 54 atoms of Si, a finer k-mesh moved HSE06's by 3%, 1% and under 1%. The array's shape matters. For 147 dopants in two shapes of cell, scaled to one concentration, r²SCAN's change of gap differed by a median of 0.012 eV (28% of it), and for one in ten by over 0.04 eV, or more than its own size. ", "r²SCAN, a meta-GGA": {"k_mesh": "5×5×5, through Γ", "spin": "It was started with a moment, and lost it.", "outcome": "The dopant mixes so strongly with the host's conduction band that its electrons are neither clearly free nor clearly bound, so they are given no number, Fermi level or mass.", "gap_change_eV": -0.049, "conduction_edge": {"shift_eV": -0.061, "weight_kept_percent": 98, "on_the_dopant_percent": 3.1, "split_between": [{"shift_eV": -0.283, "weight_percent": 19}, {"shift_eV": -0.008, "weight_percent": 79}]}, "valence_edge": {"shift_eV": -0.012, "weight_kept_percent": 99, "on_the_dopant_percent": 0.9}, "next_valleys": [{"band": "conduction", "at": "L", "from_the_edge_when_undoped_eV": 0.194, "change_eV": -0.019}, {"band": "conduction", "at": "0.81 of the way from Γ to X", "from_the_edge_when_undoped_eV": 0.557, "change_eV": 0.002}], "notes": ["It may also have a state with a moment, as another method does. Their energies weren't compared."]}, "TASK, a meta-GGA made for band gaps": {"k_mesh": "5×5×5, through Γ", "spin": "It was started with a moment, and the array's moments are all parallel. An edge's level is the two spins' mean.", "outcome": "The dopant mixes so strongly with the host's conduction band that its electrons are neither clearly free nor clearly bound, so they are given no number, Fermi level or mass.", "moment_bohr_magnetons": {"in_the_dopant's_sphere": 0.05, "in_its_neighbours'": 0.23}, "gap_change_eV": -0.071, "conduction_edge": {"shift_eV": -0.071, "weight_kept_percent": 98, "on_the_dopant_percent": 2.8, "split_in_the_majority_spin_between": [{"shift_eV": -0.475, "weight_percent": 14}, {"shift_eV": -0.009, "weight_percent": 83}], "minority_spin_over_majority_eV": 0.011}, "valence_edge": {"shift_eV": 0.001, "weight_kept_percent": 99, "on_the_dopant_percent": 1.0, "minority_spin_over_majority_eV": 0.009}, "next_valleys": [{"band": "conduction", "at": "L", "from_the_edge_when_undoped_eV": 0.225, "change_eV": -0.025}, {"band": "conduction", "at": "0.81 of the way from Γ to X", "from_the_edge_when_undoped_eV": 0.684, "change_eV": -0.002}]}, "LAK, a meta-GGA made for gaps and bonding": {"k_mesh": "5×5×5, through Γ", "spin": "It was started with a moment, and the array's moments are all parallel. An edge's level is the two spins' mean.", "outcome": "The dopant mixes so strongly with the host's conduction band that its electrons are neither clearly free nor clearly bound, so they are given no number, Fermi level or mass.", "moment_bohr_magnetons": {"in_the_dopant's_sphere": 0.05, "in_its_neighbours'": 0.3}, "gap_change_eV": -0.063, "conduction_edge": {"shift_eV": -0.069, "weight_kept_percent": 98, "on_the_dopant_percent": 2.3, "split_in_the_majority_spin_between": [{"shift_eV": -0.473, "weight_percent": 12}, {"shift_eV": -0.024, "weight_percent": 85}], "minority_spin_over_majority_eV": 0.02}, "valence_edge": {"shift_eV": -0.006, "weight_kept_percent": 99, "on_the_dopant_percent": 1.1, "minority_spin_over_majority_eV": 0.007}, "next_valleys": [{"band": "conduction", "at": "L", "from_the_edge_when_undoped_eV": 0.126, "change_eV": -0.012}, {"band": "conduction", "at": "0.81 of the way from Γ to X", "from_the_edge_when_undoped_eV": 0.455, "change_eV": 0.015}]}, "no_result": {"HSE06": "It wasn't run in this cell."}}, "run_times": ["PBEsol relaxation of a doped cell in VASP, 6 runs (64 atoms): 161 to 353 s each on 16 vCPUs (AMD EPYC).", "r²SCAN relaxation of a doped cell in VASP, 4 runs (64 atoms): 961 to 5,836 s each on 32 vCPUs (AMD EPYC).", "r²SCAN bands of the doped cell in VASP, 2 runs (64 atoms): 1,392 to 2,703 s each on 32 vCPUs (AMD EPYC).", "r²SCAN stress of the doped cell in VASP, 2 runs (64 atoms): 3,930 to 4,457 s each on 32 vCPUs (AMD EPYC).", "r²SCAN stress of the undoped cell in VASP (64 atoms): 1,330 s on 32 vCPUs (Intel Xeon).", "r²SCAN bands of the undoped cell in VASP (64 atoms): 1,510 s on 32 vCPUs (AMD EPYC).", "r²SCAN bands of the undoped cell with carriers in a uniform background in VASP (64 atoms): 1,366 s on 32 vCPUs (AMD EPYC).", "TASK bands of the doped cell in VASP (64 atoms): 1,836 s on 32 vCPUs (Intel Xeon).", "TASK bands of the undoped cell in VASP (64 atoms): 1,383 s on 32 vCPUs (AMD EPYC).", "LAK bands of the doped cell in VASP (64 atoms): 1,479 s on 32 vCPUs (Intel Xeon).", "LAK bands of the undoped cell in VASP (64 atoms): 1,129 s on 32 vCPUs (Intel Xeon)."]}